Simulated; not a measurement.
{"material": "amorphous Ge₄₀S₂₁Te₂₁Se₁₈", "family": "selector and phase-change alloys", "design": {"base": "Ge", "second": "Te", "second_percent": 21, "third": "S", "third_percent": 21, "fourth": "Se", "fourth_percent": 18}, "nominal_atomic_percent": {"Ge": 40.0, "S": 21.0, "Se": 18.0, "Te": 21.0}, "method": "One cell of this glass, which learned potentials quenched from the melt and DFT then relaxed. One cell's values scatter about the glass's. The melts were cooled under a load, which was chosen to bring six trial glasses near their measured densities. So fast a quench leaves more disorder than a real glass has, and the composition may really crystallise or unmix. VASP then calculated the cells in r²SCAN+rVV10 at one k-point, without spin. A cell counts as relaxed if no force is over 0.15 eV/Å. A learned potential proposes how the ions follow a strain or a field, and directions in which it slides are pinned. That can leave one cell's modulus a fifth too high. The moduli are Voigt's averages, an upper bound. Neighbours are counted within 0.4 Å of the sum of their covalent radii but not across four-membered rings, and their means are over the atoms. The mean bond length averages each kind of bond's median. The formation energy is from the elements' crystals and molecules, whose runs had their own cutoff and k-meshes, with no correction. The electrons' responses are plain r²SCAN's. The spectrum is of independent electrons on a finer mesh, with the empty bands raised by HSE06's shift. Tauc's line is fitted where α is 100,000 to 400,000 per cm. The index is at 1550 nm, from that spectrum alone. The index leaves out the defects' absorption, below the Tauc gap or under 0.25 eV in r²SCAN. A nearly gapless cell's index can be a fifth from the others'.", "check_against_measurements": {"summary": "Against measurements on chalcogenide films and glasses, this method's mean error, and its root-mean-square error in a change, were: density 3% low and 4% (32 cases, and 1 with no value); Young's modulus 14% low and 20% (32 cases); index 7% high and 11% (18 cases); dielectric constant κ 4% high and 24% (8 cases, and 2 with no value); Tauc gap 22% low and 29% (27 cases). Over amorphous materials of all sorts, they were 1% high and 2% for 50 bond lengths, and 1% high and 13% for 53 coordination numbers. Between like materials the Tauc gap did no better than predicting no change. There were too few cases to judge dielectric constant κ. No formation energy or thermal conductivity was compared.", "properties": {"density": {"bar": "met", "least_change_taken_as_resolved": "10%"}, "Young's modulus": {"bar": "missed, with an error in a change of 20%, against a bar of 13% and 44% for predicting no change", "least_change_taken_as_resolved": "22%"}, "refractive index": {"bar": "missed, with an error in a change of 11%, against a bar of 3.5% and 22% for predicting no change", "least_change_taken_as_resolved": "13%"}, "mean bond length": {"bar": "missed, with an error in a change of 2.7% among films, against a bar of 2% and 22% for predicting no change", "least_change_taken_as_resolved": "4%"}, "mean coordination number": {"bar": "missed, with an error in a change of 13% (15% among films), against a bar of 10% and 69% for predicting no change", "least_change_taken_as_resolved": "17%"}}, "failed": {"Tauc gap, between like materials": "an error in a change of 29%, against a bar of 9% and 24% for predicting no change"}}, "atoms_in_the_cell": {"Ge": 40, "S": 21, "Se": 18, "Te": 21}, "density_g_per_cm3": 4.509, "youngs_modulus_gpa": 24.853, "mean_coordination": 2.76, "mean_bond_length_angstrom": 2.45, "formation_energy_ev_per_atom": -0.121, "bulk_modulus_gpa": 17.614, "shear_modulus_gpa": 9.825, "failures": [], "structure_from_the_learned_potential": {"cubic_cell_side_angstrom": 14.162, "positions_angstrom": {"Ge": [[13.66, 4.118, 12.145], [2.151, 13.574, 2.905], [8.516, 10.702, 4.954], [7.782, 1.992, 7.55], [12.72, 1.397, 13.741], [4.053, 7.029, 9.789], [10.607, 0.656, 2.556], [2.506, 5.339, 1.104], [10.862, 12.793, 8.785], [8.229, 0.89, 1.456], [4.307, 2.299, 1.968], [9.707, 6.37, 3.368], [0.767, 9.061, 7.299], [6.732, 8.118, 12.031], [7.672, 8.679, 0.949], [10.859, 11.438, 0.214], [10.153, 3.431, 5.138], [1.287, 3.433, 3.909], [11.264, 8.021, 2.319], [10.919, 7.502, 12.718], [5.994, 13.336, 3.575], [12.843, 11.746, 3.072], [7.01, 7.586, 4.572], [9.044, 5.477, 7.447], [2.037, 2.764, 10.064], [5.186, 9.674, 6.381], [2.771, 10.899, 11.964], [5.668, 3.56, 10.072], [4.137, 6.096, 12.097], [5.517, 12.787, 13.308], [1.296, 6.945, 4.375], [7.447, 12.749, 7.642], [12.626, 10.318, 7.369], [3.95, 9.406, 8.782], [4.422, 0.707, 8.188], [12.587, 7.792, 9.575], [13.734, 4.585, 6.298], [13.133, 9.614, 11.089], [1.825, 13.517, 0.017], [10.65, 0.921, 11.381]], "S": [[7.644, 12.968, 4.997], [0.485, 2.028, 12.921], [10.624, 4.345, 3.175], [7.767, 3.575, 9.348], [5.559, 7.28, 6.163], [1.934, 10.464, 8.574], [12.635, 1.369, 1.82], [11.202, 4.372, 6.862], [5.645, 4.425, 12.138], [1.999, 8.81, 5.459], [11.132, 9.712, 12.186], [13.686, 2.656, 4.89], [5.565, 2.019, 6.799], [4.49, 4.524, 1.79], [9.824, 9.56, 1.564], [4.579, 10.183, 10.835], [5.041, 7.612, 13.467], [13.359, 6.308, 4.63], [8.059, 3.926, 5.88], [2.227, 5.376, 13.033], [10.684, 12.565, 2.744]], "Se": [[9.039, 12.054, 10.027], [11.172, 12.076, 6.514], [7.4, 6.078, 2.754], [9.282, 7.414, 5.508], [5.04, 12.593, 8.106], [12.073, 13.567, 12.61], [7.516, 10.217, 7.282], [2.508, 5.046, 5.185], [0.711, 3.929, 1.688], [6.506, 7.335, 9.815], [11.387, 6.174, 10.779], [6.556, 9.695, 3.621], [10.494, 1.113, 4.924], [11.028, 8.713, 8.094], [13.964, 3.781, 9.74], [2.961, 1.681, 3.937], [3.941, 12.479, 4.26], [5.006, 1.321, 10.435]], "Te": [[3.573, 11.249, 0.297], [1.921, 1.208, 7.833], [6.574, 1.845, 3.359], [7.195, 12.565, 1.297], [11.06, 3.157, 12.682], [8.556, 6.584, 13.293], [13.532, 11.127, 0.694], [7.541, 10.428, 12.833], [3.959, 1.086, 13.876], [8.193, 0.137, 11.661], [0.23, 13.016, 4.701], [7.59, 2.265, 13.575], [12.576, 9.384, 4.168], [11.398, 1.144, 8.92], [12.548, 6.733, 0.428], [3.866, 4.701, 8.547], [0.532, 6.772, 8.524], [2.187, 7.727, 2.054], [1.99, 13.236, 11.378], [1.101, 8.913, 12.328], [13.236, 11.792, 9.614]]}}, "structure_relaxed_by_dft": {"cubic_cell_side_angstrom": 14.142, "positions_angstrom": {"Ge": [[13.623, 4.121, 12.033], [2.21, 13.426, 3.031], [8.534, 10.741, 4.939], [7.836, 2.001, 7.514], [13.068, 1.265, 13.662], [3.993, 7.045, 9.757], [10.955, 1.055, 2.417], [2.502, 5.325, 1.077], [10.891, 12.77, 8.776], [8.317, 0.711, 1.521], [4.268, 2.267, 2.028], [9.645, 6.422, 3.319], [0.752, 8.994, 7.298], [6.68, 8.145, 12.001], [7.647, 8.917, 0.872], [10.856, 11.756, 0.291], [10.112, 3.474, 5.156], [1.176, 3.38, 3.813], [11.147, 8.11, 2.264], [10.869, 7.52, 12.677], [5.979, 13.32, 3.655], [12.804, 11.807, 3.044], [6.964, 7.579, 4.575], [8.966, 5.549, 7.437], [2.078, 2.821, 9.939], [5.249, 9.709, 6.308], [2.72, 10.811, 11.958], [5.693, 3.59, 10.062], [4.117, 6.098, 12.049], [5.26, 12.971, 13.324], [1.279, 6.925, 4.362], [7.549, 12.71, 7.759], [12.605, 10.251, 7.245], [3.944, 9.411, 8.715], [4.475, 0.669, 8.254], [12.502, 7.685, 9.525], [13.669, 4.571, 6.248], [13.065, 9.553, 10.994], [1.634, 13.221, 0.235], [10.64, 0.86, 11.453]], "S": [[7.686, 13.003, 5.023], [0.641, 2.081, 12.537], [10.635, 4.43, 3.2], [7.807, 3.539, 9.393], [5.537, 7.288, 6.191], [1.924, 10.465, 8.503], [13.42, 0.856, 1.633], [11.132, 4.467, 6.892], [5.624, 4.433, 12.138], [2.024, 8.743, 5.469], [11.092, 9.699, 12.121], [13.515, 2.656, 4.76], [5.579, 1.96, 6.828], [4.469, 4.499, 1.788], [9.776, 9.722, 1.55], [4.531, 10.196, 10.801], [4.988, 7.635, 13.43], [13.306, 6.342, 4.594], [8.009, 3.984, 5.869], [2.194, 5.41, 12.989], [10.765, 12.808, 2.664]], "Se": [[9.15, 11.876, 10.017], [11.13, 12.062, 6.491], [7.341, 6.102, 2.728], [9.247, 7.457, 5.461], [5.15, 12.56, 8.302], [12.215, 13.474, 12.485], [7.571, 10.204, 7.291], [2.428, 4.976, 5.129], [0.709, 3.895, 1.561], [6.471, 7.343, 9.802], [11.251, 6.11, 10.767], [6.472, 9.709, 3.695], [10.436, 1.191, 4.935], [10.99, 8.661, 8.024], [13.892, 3.847, 9.573], [2.868, 1.661, 3.968], [3.97, 12.539, 4.56], [4.933, 1.392, 10.493]], "Te": [[3.561, 11.124, 0.32], [1.95, 1.12, 7.841], [6.515, 1.796, 3.333], [6.886, 12.449, 1.33], [11.122, 2.972, 12.966], [8.505, 6.675, 13.379], [13.5, 11.052, 0.679], [7.527, 10.468, 12.663], [3.66, 1.063, 13.983], [8.201, 14.124, 11.807], [0.269, 12.881, 4.781], [7.512, 2.06, 13.575], [12.532, 9.42, 4.103], [11.373, 1.184, 8.953], [12.496, 6.791, 0.422], [3.922, 4.715, 8.471], [0.486, 6.626, 8.521], [2.242, 7.705, 2.068], [1.929, 13.18, 11.498], [1.036, 8.827, 12.279], [13.263, 11.741, 9.505]]}}, "run_times": ["melt and quench on a learned NEP in LAMMPS, and an anneal on PET-MAD-S 1.6, 6 runs (100 atoms): 1,198 to 1,264 s each on 4 vCPUs (AMD EPYC).", "r²SCAN+rVV10 relaxation in VASP, 6 runs (100 atoms): 361 to 944 s each on 16 vCPUs (AMD EPYC, Intel Xeon).", "r²SCAN response to a field in VASP, 4 runs (100 atoms): 1,571 to 3,294 s each on 16 vCPUs (AMD EPYC, Intel Xeon).", "r²SCAN+rVV10 force constants in VASP, 4 runs (100 atoms): 514 to 706 s each on 16 vCPUs (AMD EPYC, Intel Xeon).", "r²SCAN+rVV10 elastic constants in VASP, 6 runs (100 atoms): 737 to 891 s each on 16 vCPUs (AMD EPYC, Intel Xeon).", "HSE06 levels in VASP, 4 runs (100 atoms): 145 to 241 s each on 16 vCPUs (AMD EPYC, Intel Xeon).", "r²SCAN optical spectrum in VASP, 4 runs (100 atoms): 427 to 840 s each on 16 vCPUs (AMD EPYC, Intel Xeon)."]}